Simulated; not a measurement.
{"formula": "MgZr4Pd", "space_group": "P4/mmm", "property": "orbital make-up of the electronic states", "method": {"name": "r²SCAN, with Löwdin's projections of the states", "program": "our DFT code", "known_error": "In our tests on 61 crystals, our DFT code and VASP agreed within 0.05 eV on a centre and 1 point on a share nine times in ten, but another choice of orbitals often changes a share by 10 to 60% of itself, and typically moves a centre by 0.1 eV, or by 0.3 for an early metal's d and 0.7 for a metal's p."}, "notes": ["Our DFT code projects the states on free atoms' orbitals, made orthogonal by Löwdin's method, and our own script averages over energy, so counts and shares are approximate.", "A shell's centre is the mean energy of the middle 80% of its filled states, over all its element's atoms, and its marks are the means around their 10% and 90% points. Its count includes its share of the bonds, so a formally empty shell has one too.", "Energies are from the Fermi level, and states are counted down to −12 eV, or −17 for Zr 4d. A shell may have gaps between its marks, so its centre is a mean and needn't be a level. Weight in a distant band can pull a mark far out, and the centre too.", "Densities of states are of both spins, and are converged to about 5%, except beside narrow peaks and in dips. Those at the Fermi level are averaged over about 0.1 eV, so beside a steep edge they take in its tail.", "The rest of the states lies in shells that aren't named, such as most elements' outer s, or in no orbital, as between the atoms. Most metals' empty p shells aren't projected on, so their neighbours' counts and shares take in part of that weight."], "values": {"filled_shells": {"Zr 4d": {"electrons_per_atom": 3.1, "centre_eV": -1.61, "lower_mark_eV": -3.7, "upper_mark_eV": -0.5}, "Pd 4d": {"electrons_per_atom": 9.2, "centre_eV": -3.83, "lower_mark_eV": -4.6, "upper_mark_eV": -2.3}}, "states_at_the_fermi_level_per_eV_per_atom": 0.78, "mean_states_per_eV_per_atom_in_ranges_from_the_fermi_level": {"−1.5 to 0 eV": 0.98, "−0.3 to 0 eV": 0.65, "0 to 0.3 eV": 0.97, "0 to 1.5 eV": 1.23}, "shares_at_the_fermi_level_percent": {"Zr 4d": 72, "Pd 4d": 5, "the rest": 23}, "states_at_the_fermi_level_per_eV_per_atom_of_its_element": {"Zr 4d": 0.84, "Pd 4d": 0.23}}, "structure": {"cell": {"a": 3.304, "c": 11.851}, "sites": [["Mg", "1a", 0, 0, 0], ["Zr", "2g", 0, 0, 0.3543], ["Zr", "2h", 0.5, 0.5, 0.1798], ["Pd", "1d", 0.5, 0.5, 0.5]], "relaxed_in": "r²SCAN", "starting_structure": "a calculated one from the Alexandria database"}, "ground_state": {"method": "r²SCAN", "program": "our DFT code", "energy_above_hull_meV_per_atom": 24, "magnetic_order": "none"}, "notes_on_the_results": {"notes": ["Within 1.5 eV of the Fermi level the density of states, per eV and atom and averaged over about 0.1 eV, is highest (1.88) at +1.10 eV. Within 1.5 eV of the Fermi level it is lowest (0.48) at −0.35 eV."]}, "run_times": {"this_property": ["Our DFT code, r²SCAN single point with density of states (6 atoms, 363 k-points, 2,400-point k-mesh for the density of states): 19 s on 4 vCPUs (AMD EPYC)."]}}